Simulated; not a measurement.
{"series": "Wet etching of Si(OH)–NH at a corner of the cage Si₄(NH)₆, whose other corners bear H, with 3 further water molecules", "what_changes": "the etchant", "about": "These values are gathered from the members' own records, and the series may have further members that aren't given here. A pair of members is compared in the methods that have both. The methods disagree on it if two put it in opposite orders, each by more than any stated margin, and it's otherwise too close to tell if one is within that margin. Signs are counted likewise. A percentage is null where the mean size is within the margin. Agreement between methods doesn't show that they're right.", "quantities": [{"quantity": "the free-energy barrier at 25 °C, in kJ/mol, as the largest rise from the separate reactants, their complex or an intermediate", "methods_and_checks": ["Each cluster is a free molecule, whose name gives the bond that breaks after a dash, or as atoms 1 and 2 of its SMILES, and one step's rate isn't a film's etch rate. The functionals' values are def2-TZVPD single points by PySCF 2.15.1, in SMD water unless another continuum is named, on B3LYP-D4's structures, which a learned potential proposed, and with B3LYP-D4's vibrations. Any CCSD(T) is Psi4 1.11's DLPNO, with MP2's correction to the basis limit and ωB97M-V's solvation. The separate reactants are the cluster alone, and the etchant with its waters, each at 1 mol/L but for water, which is pure. Every method's barrier is along the path whose top is the lowest found by ωB97M-V, though it may start from a minimum beside that path, and every method's highest free energy is on that same path, which needn't be the lowest by the other methods. These calculations missed their check against measurements. ωB97M-V's barriers are 13 kJ/mol (17%) off on average for molecules in water, and order 49 of 53 clearly different pairs rightly, but its differences are about as far off as the measured ones are large. Against films' etch rates it's 27 kJ/mol (30%) off for Si, Ge and their compounds, and 44 (54%) too low for metals' oxides. It orders only 24 of 35 clear pairs of films rightly, and wrongly makes nitride faster than silica in dilute HF, and Ge slower than Si in H₂O₂.", {"for": ["OH⁻", "H₃O⁺ (hydrolysis)"], "about": "Water's own path also runs in such a bath, so a barrier above water's doesn't mean that this etchant slows the step."}, {"for": ["HF with H₃O⁺"], "about": "The etchant's parts start together, and the cost of bringing them together from a dilute bath is left out."}], "members": [{"member": "water", "note": "Direct.", "ωB97M-V": 57.5, "PBE0-D3(BJ)": 56.0, "r²SCAN-D4": 48.6, "LC-ωPBE-D3(BJ)": 55.2, "ωB97M-V in C-PCM": 65.4}, {"member": "OH⁻", "note": "Associative.", "ωB97M-V": 59.0, "PBE0-D3(BJ)": 63.5, "r²SCAN-D4": 63.6, "LC-ωPBE-D3(BJ)": 58.3, "ωB97M-V in C-PCM": 63.7}, {"member": "H₃O⁺ (hydrolysis)", "note": "Associative.", "ωB97M-V": 19.0, "PBE0-D3(BJ)": 24.7, "r²SCAN-D4": 22.0, "LC-ωPBE-D3(BJ)": 17.2, "ωB97M-V in C-PCM": 24.8}, {"member": "HF", "note": "Associative.", "ωB97M-V": 15.0, "PBE0-D3(BJ)": 25.3, "r²SCAN-D4": 19.8, "LC-ωPBE-D3(BJ)": 17.2, "ωB97M-V in C-PCM": 23.0}, {"member": "F⁻", "note": "Associative.", "ωB97M-V": 54.1, "PBE0-D3(BJ)": 47.7, "r²SCAN-D4": 42.1, "LC-ωPBE-D3(BJ)": 53.7, "ωB97M-V in C-PCM": 56.1}, {"member": "HF₂⁻", "note": "Direct.", "ωB97M-V": 46.8, "PBE0-D3(BJ)": 42.3, "r²SCAN-D4": 33.7, "LC-ωPBE-D3(BJ)": 42.9, "ωB97M-V in C-PCM": 62.0}, {"member": "HF with H₃O⁺", "note": "Direct. Its zero leaves out the coming together of HF and H₃O⁺ from a dilute bath, whose free energy is +21 kJ/mol by ωB97M-V at 1 mol/L, from three waters round each.", "ωB97M-V": 11.5, "PBE0-D3(BJ)": 22.9, "r²SCAN-D4": 15.3, "LC-ωPBE-D3(BJ)": 14.3, "ωB97M-V in C-PCM": 14.1}, {"member": "H₃PO₄", "note": "Associative.", "ωB97M-V": 10.4, "PBE0-D3(BJ)": 20.3, "r²SCAN-D4": 16.1, "LC-ωPBE-D3(BJ)": 15.1, "ωB97M-V in C-PCM": 13.2}], "agreement": {"margin": 4.0, "all methods": {"on_each_member's_sign": {"agree": 8, "disagree": 0}, "on_each_pair's_order": {"agree": 17, "disagree": 1, "too_close_to_tell": 10}}, "PBE0-D3(BJ) against ωB97M-V": {"on_each_member's_sign": {"agree": 8, "disagree": 0}, "on_each_pair's_order": {"agree": 22, "disagree": 0, "too_close_to_tell": 6}, "mean_difference": 3.67, "mean_absolute_difference_as_percent_of_the_mean_size": 19.8, "mean_absolute_difference_in_changes_between_members_as_percent_of_their_mean_size": 32.7}, "r²SCAN-D4 against ωB97M-V": {"on_each_member's_sign": {"agree": 8, "disagree": 0}, "on_each_pair's_order": {"agree": 22, "disagree": 0, "too_close_to_tell": 6}, "mean_difference": -1.51, "mean_absolute_difference_as_percent_of_the_mean_size": 20.5, "mean_absolute_difference_in_changes_between_members_as_percent_of_their_mean_size": 35.9}, "LC-ωPBE-D3(BJ) against ωB97M-V": {"on_each_member's_sign": {"agree": 8, "disagree": 0}, "on_each_pair's_order": {"agree": 20, "disagree": 0, "too_close_to_tell": 8}, "mean_difference": 0.075, "mean_absolute_difference_as_percent_of_the_mean_size": 6.9, "mean_absolute_difference_in_changes_between_members_as_percent_of_their_mean_size": 13.7}, "ωB97M-V in C-PCM against ωB97M-V": {"on_each_member's_sign": {"agree": 8, "disagree": 0}, "on_each_pair's_order": {"agree": 20, "disagree": 1, "too_close_to_tell": 7}, "mean_difference": 6.13, "mean_absolute_difference_as_percent_of_the_mean_size": 17.9, "mean_absolute_difference_in_changes_between_members_as_percent_of_their_mean_size": 19.0}}}, {"quantity": "the path's highest free energy above the separate reactants at 25 °C, in kJ/mol", "methods_and_checks": ["Each cluster is a free molecule, whose name gives the bond that breaks after a dash, or as atoms 1 and 2 of its SMILES, and one step's rate isn't a film's etch rate. The functionals' values are def2-TZVPD single points by PySCF 2.15.1, in SMD water unless another continuum is named, on B3LYP-D4's structures, which a learned potential proposed, and with B3LYP-D4's vibrations. Any CCSD(T) is Psi4 1.11's DLPNO, with MP2's correction to the basis limit and ωB97M-V's solvation. The separate reactants are the cluster alone, and the etchant with its waters, each at 1 mol/L but for water, which is pure. Every method's barrier is along the path whose top is the lowest found by ωB97M-V, though it may start from a minimum beside that path, and every method's highest free energy is on that same path, which needn't be the lowest by the other methods. These calculations missed their check against measurements. ωB97M-V's barriers are 13 kJ/mol (17%) off on average for molecules in water, and order 49 of 53 clearly different pairs rightly, but its differences are about as far off as the measured ones are large. Against films' etch rates it's 27 kJ/mol (30%) off for Si, Ge and their compounds, and 44 (54%) too low for metals' oxides. It orders only 24 of 35 clear pairs of films rightly, and wrongly makes nitride faster than silica in dilute HF, and Ge slower than Si in H₂O₂.", {"for": ["OH⁻", "H₃O⁺ (hydrolysis)"], "about": "Water's own path also runs in such a bath, so a barrier above water's doesn't mean that this etchant slows the step."}, {"for": ["HF with H₃O⁺"], "about": "The etchant's parts start together, and the cost of bringing them together from a dilute bath is left out."}], "members": [{"member": "water", "ωB97M-V": 57.5, "PBE0-D3(BJ)": 52.9, "r²SCAN-D4": 46.2, "LC-ωPBE-D3(BJ)": 55.2, "ωB97M-V in C-PCM": 65.4}, {"member": "OH⁻", "ωB97M-V": 48.7, "PBE0-D3(BJ)": 49.6, "r²SCAN-D4": 46.2, "LC-ωPBE-D3(BJ)": 51.3, "ωB97M-V in C-PCM": 55.2}, {"member": "H₃O⁺ (hydrolysis)", "ωB97M-V": 2.3, "PBE0-D3(BJ)": -0.4, "r²SCAN-D4": 0.8, "LC-ωPBE-D3(BJ)": -1.5, "ωB97M-V in C-PCM": 2.0}, {"member": "HF", "ωB97M-V": 11.7, "PBE0-D3(BJ)": 13.7, "r²SCAN-D4": 7.0, "LC-ωPBE-D3(BJ)": 8.9, "ωB97M-V in C-PCM": 23.0}, {"member": "F⁻", "ωB97M-V": 54.1, "PBE0-D3(BJ)": 47.7, "r²SCAN-D4": 42.1, "LC-ωPBE-D3(BJ)": 53.7, "ωB97M-V in C-PCM": 56.1}, {"member": "HF₂⁻", "ωB97M-V": 46.8, "PBE0-D3(BJ)": 42.3, "r²SCAN-D4": 33.7, "LC-ωPBE-D3(BJ)": 42.9, "ωB97M-V in C-PCM": 62.0}, {"member": "HF with H₃O⁺", "ωB97M-V": -16.7, "PBE0-D3(BJ)": -13.7, "r²SCAN-D4": -16.9, "LC-ωPBE-D3(BJ)": -19.4, "ωB97M-V in C-PCM": -21.5}, {"member": "H₃PO₄", "ωB97M-V": -2.8, "PBE0-D3(BJ)": -8.8, "r²SCAN-D4": -10.7, "LC-ωPBE-D3(BJ)": -8.5, "ωB97M-V in C-PCM": -0.3}], "agreement": {"margin": 4.0, "all methods": {"on_each_member's_sign": {"agree": 6, "disagree": 0, "too_close_to_tell": 2}, "on_each_pair's_order": {"agree": 21, "disagree": 3, "too_close_to_tell": 4}}, "PBE0-D3(BJ) against ωB97M-V": {"on_each_member's_sign": {"agree": 6, "disagree": 0, "too_close_to_tell": 2}, "on_each_pair's_order": {"agree": 24, "disagree": 0, "too_close_to_tell": 4}, "mean_difference": -2.29, "mean_absolute_difference_as_percent_of_the_mean_size": 12.5, "mean_absolute_difference_in_changes_between_members_as_percent_of_their_mean_size": 12.7}, "r²SCAN-D4 against ωB97M-V": {"on_each_member's_sign": {"agree": 6, "disagree": 0, "too_close_to_tell": 2}, "on_each_pair's_order": {"agree": 24, "disagree": 1, "too_close_to_tell": 3}, "mean_difference": -6.65, "mean_absolute_difference_as_percent_of_the_mean_size": 22.1, "mean_absolute_difference_in_changes_between_members_as_percent_of_their_mean_size": 17.6}, "LC-ωPBE-D3(BJ) against ωB97M-V": {"on_each_member's_sign": {"agree": 6, "disagree": 0, "too_close_to_tell": 2}, "on_each_pair's_order": {"agree": 24, "disagree": 0, "too_close_to_tell": 4}, "mean_difference": -2.38, "mean_absolute_difference_as_percent_of_the_mean_size": 10.1, "mean_absolute_difference_in_changes_between_members_as_percent_of_their_mean_size": 8.2}, "ωB97M-V in C-PCM against ωB97M-V": {"on_each_member's_sign": {"agree": 6, "disagree": 0, "too_close_to_tell": 2}, "on_each_pair's_order": {"agree": 22, "disagree": 1, "too_close_to_tell": 5}, "mean_difference": 5.04, "mean_absolute_difference_as_percent_of_the_mean_size": 21.0, "mean_absolute_difference_in_changes_between_members_as_percent_of_their_mean_size": 22.5}}}, {"quantity": "the free energy of the whole reaction with the neutral reagent, between separate molecules with no explicit water at 25 °C, in kJ/mol", "methods_and_checks": ["Each cluster is a free molecule, whose name gives the bond that breaks after a dash, or as atoms 1 and 2 of its SMILES, and one step's rate isn't a film's etch rate. The functionals' values are def2-TZVPD single points by PySCF 2.15.1, in SMD water unless another continuum is named, on B3LYP-D4's structures, which a learned potential proposed, and with B3LYP-D4's vibrations. Any CCSD(T) is Psi4 1.11's DLPNO, with MP2's correction to the basis limit and ωB97M-V's solvation. The separate reactants are the cluster alone, and the etchant with its waters, each at 1 mol/L but for water, which is pure.", "Against eight measured equilibria, ωB97M-V's net reactions are 28 kJ/mol (109%) too favourable for the four in which HF replaces a borate's OH, and 6 (47%) off on average for the rest.", {"for": ["HF"], "about": "Against the NBS tables (Wagman et al., J. Phys. Chem. Ref. Data 11, Suppl. 2, 1982), ωB97M-V in SMD hydrates a lone HF 14 kJ/mol (43%) too weakly, and a water 4 kJ/mol (16%) too strongly, which by itself makes the side with HF too high."}], "members": [{"member": "water", "ωB97M-V": -84.5, "PBE0-D3(BJ)": -87.7, "r²SCAN-D4": -95.3, "LC-ωPBE-D3(BJ)": -83.0, "CCSD(T)": -85.6, "ωB97M-V in C-PCM": -86.7}, {"member": "HF", "ωB97M-V": -123.2, "PBE0-D3(BJ)": -125.0, "r²SCAN-D4": -135.8, "LC-ωPBE-D3(BJ)": -120.7, "CCSD(T)": -124.2, "ωB97M-V in C-PCM": -122.8}, {"member": "H₃PO₄", "note": "The form of N[SiH]1N[SiH]2N[SiH](N1)N[Si](O)(OP(=O)(O)O)N2 that is used has NH₃(Si) and O(P) in place of the named form's NH₂(Si) and OH(P), since none was found that is clearly lower by ωB97M-V.", "ωB97M-V": -132.5, "PBE0-D3(BJ)": -139.3, "r²SCAN-D4": -144.5, "LC-ωPBE-D3(BJ)": -140.9, "ωB97M-V in C-PCM": -120.8}], "agreement": {"margin": 4.0, "all methods": {"on_each_member's_sign": {"agree": 3, "disagree": 0}, "on_each_pair's_order": {"agree": 2, "disagree": 0, "too_close_to_tell": 1}}, "PBE0-D3(BJ) against ωB97M-V": {"on_each_member's_sign": {"agree": 3, "disagree": 0}, "on_each_pair's_order": {"agree": 3, "disagree": 0}, "mean_difference": -3.93, "mean_absolute_difference_as_percent_of_the_mean_size": 3.5, "mean_absolute_difference_in_changes_between_members_as_percent_of_their_mean_size": 10.4}, "r²SCAN-D4 against ωB97M-V": {"on_each_member's_sign": {"agree": 3, "disagree": 0}, "on_each_pair's_order": {"agree": 3, "disagree": 0}, "mean_difference": -11.8, "mean_absolute_difference_as_percent_of_the_mean_size": 10.4, "mean_absolute_difference_in_changes_between_members_as_percent_of_their_mean_size": 3.8}, "LC-ωPBE-D3(BJ) against ωB97M-V": {"on_each_member's_sign": {"agree": 3, "disagree": 0}, "on_each_pair's_order": {"agree": 3, "disagree": 0}, "mean_difference": -1.47, "mean_absolute_difference_as_percent_of_the_mean_size": 3.6, "mean_absolute_difference_in_changes_between_members_as_percent_of_their_mean_size": 22.7}, "ωB97M-V in C-PCM against ωB97M-V": {"on_each_member's_sign": {"agree": 3, "disagree": 0}, "on_each_pair's_order": {"agree": 2, "disagree": 0, "too_close_to_tell": 1}, "mean_difference": 3.3, "mean_absolute_difference_as_percent_of_the_mean_size": 4.2, "mean_absolute_difference_in_changes_between_members_as_percent_of_their_mean_size": 29.0}, "CCSD(T) against ωB97M-V": {"on_each_member's_sign": {"agree": 2, "disagree": 0}, "on_each_pair's_order": {"agree": 1, "disagree": 0}, "mean_difference": -1.05, "mean_absolute_difference_as_percent_of_the_mean_size": 1.0, "mean_absolute_difference_in_changes_between_members_as_percent_of_their_mean_size": 0.3}}}]}